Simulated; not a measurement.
{"formula": "Ba4MgCd", "space_group": "P4/mmm", "property": "Bader charges", "method": {"name": "r²SCAN, with Bader's analysis of the density", "program": "our DFT code", "known_error": "In our tests on over 100 crystals, our DFT code's and VASP's mean charges of an element differed by 0.01 e in the median, and by about 0.3 e at most, in perchlorates, where our DFT code's match a calculation with all the electrons."}, "notes": ["Sites are numbered by element in the order of the structure's list, and are given only where an element's atoms differ by 0.05 e or more.", "A Bader charge is not an oxidation state: in a salt it's usually smaller, and in an alloy it also counts how the atoms share the space.", "Our own script averages the atoms' charges, and gives any maximum of the density on a bond between two like atoms of a non-metal or metalloid to those atoms.", "Electrons between the atoms, as in an electride, count as an atom's unless the density has a maximum there."], "structure": {"cell": {"a": 4.335, "c": 15.607}, "sites": [["Ba", "2g", 0, 0, 0.3731], ["Ba", "2h", 0.5, 0.5, 0.1382], ["Mg", "1a", 0, 0, 0], ["Cd", "1d", 0.5, 0.5, 0.5]], "relaxed_in": "r²SCAN", "starting_structure": "a calculated one from the Open Quantum Materials Database"}, "values": {"mean_charges_e": {"Ba": 0.73, "Mg": -1.34, "Cd": -1.57}, "charges_of_unlike_sites_e": {"Ba1": 0.79, "Ba2": 0.67}, "mean_basin_volumes_Å3": {"Ba": 45.4, "Mg": 56.4, "Cd": 55.0}}, "ground_state": {"method": "r²SCAN", "program": "our DFT code", "energy_above_hull_meV_per_atom": 4, "magnetic_order": "none"}, "run_times": {"this_property": ["Our DFT code, r²SCAN single point with Bader charges (6 atoms, 288 k-points): 24 s on 4 vCPUs (Intel Xeon)."]}}